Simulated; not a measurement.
{"formula": "BaV13O18", "space_group": "P1", "property": "pair of antisites", "of": {"defect": "Ba and V on each other's sites", "ends_as": "another defect, in which an exchanged atom lies far from the site that it was given", "charge": 0}, "method": {"name": "r²SCAN+U (U = 1 eV on V) supercell, relaxed in a fixed cell", "program": "dft", "known_error": "It wasn't checked against measurement; in our tests larger cells changed it by up to 0.52 eV, and may change it by more where the two atoms aren't neighbours or leave their sites."}, "notes": ["Those differ slightly, which adds to the error of any difference between the runs, and can by itself fail a check.", "Two nearby atoms of unlike elements, from among Ba and V, were exchanged in a ferrimagnetic supercell of 128 atoms that repeats every 12.1 Å, and all atoms were relaxed in the fixed cell.", "Only the neutral defect was calculated, though in a crystal with a gap a charged one may cost less.", "An element's sites are numbered in the order in which the structure lists them.", "The remaining notes are on the crystal's structure and ground state.", "In our tests on oxides, the gap in r²SCAN with a U missed measured ones by 0.5 eV on average, and was about as often too wide as too narrow.", "r²SCAN+U can choose the wrong magnetic order, or give one to a crystal that really has none.", "With a U, an order of the d orbitals can distort a crystal far more than it really does."], "caution": "Some of these results are doubtful; see the notes after them.", "structure": {"cell": {"a": 7.206, "b": 7.786, "c": 7.819, "alpha": 110.62, "beta": 108, "gamma": 107.72}, "sites": [["Ba", "1a", 0, 0, 0], ["V", "1a", 0.0746, 0.5135, 0.1892], ["V", "1a", 0.1265, 0.1902, 0.678], ["V", "1a", 0.2408, 0.5767, 0.6336], ["V", "1a", 0.3344, 0.9506, 0.5731], ["V", "1a", 0.4005, 0.631, 0.0529], ["V", "1a", 0.4381, 0.3217, 0.5113], ["V", "1a", 0.4989, 0.0068, 0.9941], ["V", "1a", 0.5611, 0.6787, 0.4844], ["V", "1a", 0.6002, 0.3536, 0.9406], ["V", "1a", 0.6676, 0.0577, 0.4292], ["V", "1a", 0.767, 0.4247, 0.3628], ["V", "1a", 0.8735, 0.802, 0.3085], ["V", "1a", 0.9229, 0.4865, 0.8047], ["O", "1a", 0.051, 0.6692, 0.4514], ["O", "1a", 0.1141, 0.3775, 0.9379], ["O", "1a", 0.1628, 0.0626, 0.4215], ["O", "1a", 0.226, 0.7314, 0.8949], ["O", "1a", 0.2608, 0.4354, 0.375], ["O", "1a", 0.3097, 0.0968, 0.835], ["O", "1a", 0.3834, 0.7845, 0.3258], ["O", "1a", 0.4087, 0.4562, 0.7836], ["O", "1a", 0.4994, 0.8294, 0.7223], ["O", "1a", 0.503, 0.1729, 0.2738], ["O", "1a", 0.5882, 0.5374, 0.2093], ["O", "1a", 0.6197, 0.2158, 0.6671], ["O", "1a", 0.6652, 0.8996, 0.1633], ["O", "1a", 0.7423, 0.5656, 0.6186], ["O", "1a", 0.7855, 0.2624, 0.1064], ["O", "1a", 0.827, 0.9378, 0.566], ["O", "1a", 0.8821, 0.6208, 0.0478], ["O", "1a", 0.9563, 0.3324, 0.5471]], "relaxed_in": "r²SCAN+U (U = 1 eV on V)", "starting_structure": "a measured one from the Crystallography Open Database"}, "values": {"energy_to_exchange_two_nearby_atoms_eV": 7.13}, "ground_state": {"method": "r²SCAN+U", "program": "dft", "energy_above_hull_meV_per_atom": 2, "magnetic_order": "ferrimagnetic", "kind_of_order_is_decided_in_this_method": false}, "notes_on_the_results": {"notes": ["The cheapest pair that stays exchanged is Ba–V7 (7.45 Å), whose exchange takes 7.13 eV.", "The exchanged V ends 1.5 Å from the site that it was given, so the energy is that of what the swap turns into, and not of a plain pair of antisites. The distances that shorten by 0.4 Å or more, to under 3.6 Å, are 1 O–V from 3.12 to 2.05 Å, 3 O–V from 3.00 to 2.12 Å, 4 V–V from 3.54 to 2.98 Å, 3 V–V from 4.68 to 3.41 Å, 1 V–V from 4.60 to 3.41 Å and 1 O–V from 4.29 to 2.84 Å. One V atom moves by 1.5 Å.", "The exchanged atoms' moments: V −2.1 μB, against +1.8 on its own site. Each is counted in a sphere whose size follows the atom's shortest bond, so part of a change can come from that. It changes the crystal's net moment by −6.00 μB. The crystal's gap in r²SCAN+U is 0.62 eV, and the swap leaves 1.0 electrons in it, about 0.2 eV above the valence band. Further filled levels lie up to about 0.1 eV above the valence band.", "With a U, electrons can settle in several states. Those beside the swap weren't fully searched, and no start moved an electron between atoms, so a lower state may have been missed.", "One Ba lies 7.2 Å away, about as far as the supercell reaches, yet its bond to one O, which is 4.6 Å from the defect, goes from 3.04 to 2.86 Å. So the distortion may be that of the defect and its copies together, and a lone one's may differ. A learned potential (PET-OMat) gave DFT its first guesses. It also pushed the atoms around this pair to look for other minima, and the lowest that it reached in that way led DFT to a higher form. Also relaxed: another Ba–V7 (7.45 Å) from its first guess, at the same energy; Ba–V12 (4.76 Å) from a pushed guess, 0.05 eV higher; Ba–V13 (4.67 Å) from its first guess, 0.24 eV higher; Ba–V10 (4.62 Å) from its first guess, 0.24 eV higher; Ba–V5 (4.63 Å) from its first guess, 0.26 eV higher; Ba–V2 (4.67 Å) from its first guess, 0.27 eV higher; Ba–V7 (7.45 Å) from a pushed guess, 0.38 eV higher; another Ba–V7 (7.45 Å) from a pushed guess, 0.38 eV higher; Ba–V7 (7.46 Å) from its first guess, 0.40 eV higher; another Ba–V7 (7.46 Å) from its first guess, 0.40 eV higher; a third Ba–V7 (7.46 Å) from its first guess, 0.40 eV higher; Ba–V11 (4.72 Å), 0.41 eV higher; and 34 more. The calculation didn't finish for Ba–V7 (3.61 Å), which might be lower. Ba–V6 (3.54 Å), Ba–V8 (3.57 Å), Ba–V7 (3.59 Å), Ba–V1 (3.53 Å), Ba–V12 (3.49 Å), Ba–V13 (3.53 Å) and Ba–V2 (3.55 Å) don't count, since on relaxing one of the two atoms goes back to its own site. But the exchange of Ba–V6 (3.54 Å) then leaves another defect, with an atom of V 2.8 Å from the nearest V site. That takes only about 2.9 eV, on the relaxation's k-points and with no further check, so the crystal may disorder more easily than its swap suggests.", "The remaining notes are on the crystal's structure and ground state.", "Its volume ends 7% larger than in the measured structure from which it began, which is beyond the usual error.", "The crystal's relaxation began in space group R-3 with 32 atoms in the primitive cell, and didn't keep that symmetry.", "The magnetic order is undecided, since the runs disagree on how the lowest states rank."]}, "run_times": {"this_property": ["The learned potential PET-OMat, relaxations of a supercell with an antisite pair, 2 runs (128 atoms): 5.5 min (24 defect positions) and 5.8 min (11 defect positions) on 16 vCPUs (AMD EPYC).", "r²SCAN+U relaxation in a fixed cell, 42 runs (128 atoms, 8 k-points, spin-polarised): from 7.2 min (7 steps) to 81 min (55 steps) on 16 vCPUs (AMD EPYC), summing to 17 h.", "r²SCAN+U single point, 34 runs (spin-polarised): from 34 s (32 atoms, 32 k-points) to 8.9 min (128 atoms, 3×3×3 k-mesh) on 16 vCPUs (AMD EPYC), summing to 3.2 h.", "r²SCAN+U relaxation in a fixed cell, with its SCF unconverged, 3 runs (128 atoms, 8 k-points, spin-polarised): from 49 min to 2.5 h (2 steps) on 16 vCPUs (AMD EPYC), summing to 4.7 h.", "r²SCAN+U relaxation in a fixed cell (128 atoms, 8 k-points, spin-polarised, 14 steps): 6.7 h on 32 vCPUs (Intel Xeon).", "r²SCAN+U relaxation in a fixed cell (128 atoms, 8 k-points, spin-polarised, 7 steps): 2.2 h on 16 vCPUs (AMD EPYC).", "r²SCAN+U single point, 5 runs (128 atoms, 8 k-points, spin-polarised): 21 to 30 min each on 16 vCPUs (AMD EPYC), summing to 2.1 h.", "r²SCAN+U single point (128 atoms, 3×3×3 k-mesh, spin-polarised): 69 min on 32 vCPUs (AMD EPYC).", "r²SCAN+U relaxation in a fixed cell, out of memory (128 atoms, 8 k-points, spin-polarised): 21 s on 32 vCPUs (AMD EPYC).", "r²SCAN+U relaxation in a fixed cell, unconverged (128 atoms, 8 k-points, spin-polarised, 61 steps): 65 min on 16 vCPUs (AMD EPYC).", "r²SCAN+U single point, 18 runs (128 atoms, spin-polarised): from 3.9 min (8 k-points) to 20 min (3×3×3 k-mesh) on 16 vCPUs (AMD EPYC), summing to 2.0 h.", "r²SCAN+U relaxation in a fixed cell, 23 runs (128 atoms, 8 k-points, spin-polarised): from 7.3 min (6 steps) to 34 min (29 steps) on 16 vCPUs (AMD EPYC), summing to 7.2 h.", "Together these used 888 vCPU-hours.", "Its runs, timed or not, include those on the perfect crystal."]}}